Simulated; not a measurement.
{"formula": "LaN", "space_group": "Fm-3m", "property": "relaxed structure and ground state", "method": {"name": "r²SCAN+D4", "program": "dft", "in_general": "The crystal is relaxed with density functional theory in a plane-wave PAW code, using r²SCAN+D4, with spin. That is r²SCAN, a meta-GGA functional, with the D4 correction for dispersion forces. DFT starts from a learned potential's guess (PET-MAD or PET-OMat) where that lies near the starting structure, and from the starting structure too where the guess goes far. A few collinear magnetic orders are tried wherever a moment survives, and the relaxation keeps the starting symmetry unless such an order lowers it. All this is at 0 K, for perfectly ordered crystals, without zero-point energy, spin–orbit coupling or a Hubbard U. D4 adds an attraction between pairs of atoms, whose strength goes by their elements, their numbers of neighbours and their estimated charges, and a term for triples. For many elements the pairs' strength can change abruptly with the number of neighbours, which put steps of up to 40 meV per atom in the energies of their measured crystals as we scaled the cells. Such steps turned up with Be, Na, Mg, K, Ca, Cr, Mn, Fe, Co, Ni, Rb, Sr, Tc, Ru, Pd, In, Sn, Cs, Ba, Eu, Re, Os, Tl and Pb, though seldom with some of them. Smaller ones, of up to about 7 meV per atom, also turned up with some of the other elements, most often Mo and W."}, "structure": {"cell": {"a": 5.291}, "sites": [["La", "4a", 0, 0, 0], ["N", "4b", 0.5, 0.5, 0.5]], "relaxed_in": "r²SCAN+D4", "starting_structure": "a measured one from the Crystallography Open Database", "before_relaxation": {"space_group": "Fm-3m", "cell": {"a": 5.29}, "sites": [["La", "4a", 0, 0, 0], ["N", "4b", 0.5, 0.5, 0.5]]}}, "values": {"volume_Å3_per_atom": 18.51, "density_g_per_cm3": 6.86, "formation_energy_eV_per_atom": -1.587, "band_gap_eV": 0.16, "least_direct_gap_eV": 0.16, "magnetic_order": "none"}, "measured": ["Measured at an unlisted temperature: a = 5.290 Å (Monatshefte für Chemie 111, 1185, 1980; COD 1537959). The relaxed volume is 0.1% larger."], "notes_on_the_results": {"notes": ["Relaxed LaN: space group Fm-3m, 2 atoms in the primitive cell, 18.51 Å³ per atom, 6.86 g/cm³", "Neighbours: La has 6 N at 2.65 Å and 12 La at 3.74 Å [LaN₆ octahedron]. N has 6 La at 2.65 Å.", "Formation energy: −1.587 eV per atom, from double hcp La (space group P6_3/mmc) and N₂ molecules.", "Magnetism: no moments survive from a start with parallel spins.", "Band gap (r²SCAN+D4): 0.16 eV, direct, at X."]}, "run_times": {"this_calculation": ["r²SCAN+D4 single point, 5 runs (2 atoms): from 1 s (14×14×14 k-mesh) to 2 s (6×6×6 k-mesh, spin-polarised) on 4 vCPUs (AMD EPYC), summing to 6 s.", "r²SCAN+D4 relaxation (2 atoms, 14×14×14 k-mesh, 5 steps): 5 s on 4 vCPUs (AMD EPYC).", "r²SCAN+D4 single point with band energies, 2 runs (2 atoms, 9×9×9 k-mesh): 1 s (bands at 108 k-points) and 1 s (bands at 3 k-points) on 4 vCPUs (AMD EPYC).", "Together these used 52 vCPU-seconds."]}}